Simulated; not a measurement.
{"formula": "Ag2AsPSe4", "space_group": "P1", "property": "surface energy and band edges", "of": {"face": "(0 0 1)", "terminations": ["Se, with As at 0.42 Å beneath it as cut", "Se, with Ag at 0.81 Å and P at 1.95 Å beneath it as cut"]}, "method": {"name": "r²SCAN+rVV10 on a slab", "program": "dft"}, "notes": ["The cut breaks 3.0 Ag–Se (2.65 Å) and 3.0 As–Se (2.46 Å) bonds per nm², besides 3.0 Ag–Ag (3.11 Å) and 3.0 Ag–Se (3.44 Å) contacts, for the two new faces together.", "The slab's two sides differ, so its energy and stress are their means, and any pair of numbers is in the order of the terminations.", "The slab is bare and stoichiometric. A learned potential (PET-OMat) chose its cut.", "The remaining notes are on the crystal's structure and ground state.", "r²SCAN+rVV10 puts Cu's and Ag's filled d levels too high, so such a compound's gap is typically 0.6 to 1.1 eV too narrow, and can close."], "caution": "Some of these results are doubtful; see the notes after them.", "structure": {"cell": {"a": 5.795, "b": 5.79, "c": 6.183, "alpha": 90.95, "beta": 91.35, "gamma": 99.41}, "sites": [["Ag", "1a", 0, 0, 0], ["Ag", "1a", -0.0169, 1.0108, 0.4965], ["As", "1a", 0.3582, 0.618, 0.8109], ["P", "1a", 0.5884, 0.3524, 0.3123], ["Se", "1a", 0.2408, 0.4038, 0.1378], ["Se", "1a", 0.3958, 0.2453, 0.6279], ["Se", "1a", 0.6195, 0.9776, 0.2375], ["Se", "1a", 0.9596, 0.6384, 0.7433]], "relaxed_in": "r²SCAN+rVV10", "starting_structure": "a calculated one from the Alexandria database", "slab": {"atoms": 32, "thickness_A": 24.7, "surface_cell": {"a": 5.8, "b": 5.79, "gamma": 99.4}}}, "values": {"mean_surface_energy_J_per_m2": null, "ionisation_energy_eV": null, "electron_affinity_eV": null}, "ground_state": {"method": "r²SCAN+rVV10", "program": "dft", "energy_above_hull_meV_per_atom": 87, "magnetic_order": "none"}, "notes_on_the_results": {"notes": ["As cut, the slab has an electric field inside, from a polar cut or from charge that passes between its sides, and it wasn't relaxed. Another termination of this face needn't have one. Such a field tilts a slab's levels, and makes its energy depend on its thickness. So its figures are unreliable, and none is given as a value."], "on_the_method": {"known_error": "None applies, since it gives no value."}}, "run_times": {"this_property": ["The learned potential PET-OMat, first guess at the structure, which DFT may not use (8 atoms): 12 s on 4 vCPUs (AMD EPYC).", "The learned potential PET-OMat, screening and relaxations of candidate slabs, 6 runs (at most 128 atoms): from 43 s (1 face) to 6.2 min (13 faces) on 16 vCPUs, summing to 12 min.", "r²SCAN+rVV10 single point, 43 runs: from 10 s (16 atoms, 36 k-points) to 10 min (80 atoms, 35 k-points, cell with vacuum) on 16 vCPUs, summing to 95 min.", "r²SCAN+rVV10 single point, 8 runs: from 17 s (8 atoms, 4×4×4 k-mesh) to 41 s (24 atoms, 4 k-points, cell with vacuum) on 4 vCPUs (Intel Xeon), summing to 3.9 min.", "r²SCAN+rVV10 relaxation in a fixed cell, 7 runs (cell with vacuum): from 40 s (24 atoms, 6 k-points, 7 steps) to 2.6 min (40 atoms, 9 k-points, 9 steps) on 16 vCPUs (Intel Xeon), summing to 11 min.", "r²SCAN+rVV10 single point with band energies, 3 runs (40 atoms, cell with vacuum): from 2.0 min to 2.7 min (both of those: 12 k-points, bands at 20 k-points) on 16 vCPUs (Intel Xeon), summing to 7.3 min.", "r²SCAN+rVV10 single point with band energies, 2 runs (8 atoms, 48 k-points, bands at 1 k-point): 19 s each on 4 vCPUs (Intel Xeon).", "HSE06 single point with band energies (8 atoms, 48 k-points, bands at 10 k-points): 40 s on 16 vCPUs (Intel Xeon).", "HSE06 single point, 3 runs (24 atoms, cell with vacuum): from 55 s (4 k-points) to 84 s (6 k-points) on 16 vCPUs (Intel Xeon), summing to 3.4 min.", "Together these used 35 vCPU-hours.", "These runs were for 11 cuts of its faces together."]}}